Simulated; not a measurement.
{"formula": "Sr6Ge5N2", "space_group": "Pmmn", "property": "surface energy and work function", "of": {"face": "(0 1 1)", "termination": "Sr, with Ge at 0.29 Å beneath it as cut"}, "method": {"name": "r²SCAN on a slab", "program": "dft", "known_error": "In our r²SCAN tests, work functions were 0.2 eV too low on average and up to 0.7 (37 faces of 16 crystals), and five elements' mean surface energies within 21% of measurement; compounds' are untested."}, "notes": ["The surface stress is rough: in our test on one face of a metal, it went from 0.8 to 1.9 N/m with the mesh and the thickness.", "The cut isn't flat, but goes round some atoms.", "The cut breaks 24.7 Sr–Ge (3.21 to 3.66 Å) bonds per nm², for the two new faces together.", "The slab is bare and stoichiometric. A learned potential (PET-OMat) chose its cut and starting positions, from which r²SCAN relaxed it. A reconstruction may have been missed, and no other thickness was tried."], "values": {"surface_energy_J_per_m2": 0.9, "work_function_eV": 3.12, "tensile_surface_stress_averaged_over_directions_N_per_m": 0.2, "outer_atoms_move_out_from_slab_middle_A": {"Sr": 0.02}}, "structure": {"origin_choice": 2, "cell": {"a": 4.024, "b": 17.988, "c": 9.112}, "sites": [["Sr", "2a", 0.25, 0.25, 0.241], ["Sr", "2b", 0.25, 0.75, 0.1626], ["Sr", "4e", 0.25, 0.0661, 0.8859], ["Sr", "4e", 0.25, 0.6104, 0.4635], ["Ge", "2a", 0.25, 0.25, 0.5804], ["Ge", "4e", 0.25, 0.0554, 0.2627], ["Ge", "4e", 0.25, 0.6194, 0.8542], ["N", "4e", 0.25, 0.1669, 0.7071]], "relaxed_in": "r²SCAN", "starting_structure": "a calculated one from the Materials Project", "slab": {"atoms": 52, "thickness_A": 16.3, "surface_cell": {"a": 4.02, "b": 20.16, "gamma": 90.0}}}, "ground_state": {"method": "r²SCAN", "program": "dft", "energy_above_hull_meV_per_atom": 0, "magnetic_order": "none"}, "run_times": {"this_property": ["The learned potential PET-OMat, first guess at the structure, which DFT may not use (26 atoms): 12 s on 4 vCPUs (AMD EPYC).", "The learned potential PET-OMat, screening and relaxations of candidate slabs, 3 runs (at most 112 atoms): from 37 s (1 face) to 7.3 min (13 faces) on 16 vCPUs (AMD EPYC), summing to 9.0 min.", "r²SCAN relaxation in a fixed cell, 3 runs (52 atoms, cell with vacuum): from 37 s (27 k-points, 5 steps) to 2.0 min (18 k-points, 5 steps) on 16 vCPUs, summing to 4.0 min.", "r²SCAN relaxation in a fixed cell (26 atoms, 36 k-points, cell with vacuum, 5 steps): 85 s on 4 vCPUs (AMD EPYC 9R45).", "r²SCAN single point, 2 runs (52 atoms, 56 k-points, cell with vacuum): 2.9 to 9.5 min each on 4 vCPUs.", "r²SCAN single point, 5 runs: from 25 s (26 atoms, 84 k-points, cell with vacuum) to 3.6 min (52 atoms, 42 k-points, cell with vacuum) on 16 vCPUs, summing to 7.8 min.", "Together these used 6.5 vCPU-hours.", "These runs were for 4 cuts of its faces together."]}}